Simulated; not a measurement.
{"formula": "V12FeGa3", "space_group": "Pmmm", "property": "magnetocrystalline anisotropy and orbital moments", "method": {"name": "r²SCAN with spin–orbit coupling, in the projected form, by second variation, summed by tetrahedra", "program": "dft", "known_error": "On 20 ferromagnetic metals in our tests, given their measured structures and orders, it had the measured easy direction for 16 and the anisotropy constant within a factor of two for 10, but another order can reverse its sign. r²SCAN has no unique form for spins that can tilt. On 60 random magnets with small cells, in the DFT code but with smearing, older PAW data and coarser k-meshes, the spin–orbit part in its multicollinear form, which we trust less, differed from the projected form's by a median of 21%, and had the other sign for 6. In the projected form, second variation came within 10% of self-consistent runs for 56 of the 58 of those that had both."}, "notes": ["The anisotropy is for 0 K, and includes the dipolar energy. We haven't tested the orbital moments against measurements.", "An element's sites are numbered as they come in the structure.", "The remaining notes are on the crystal's structure and ground state.", "r²SCAN puts the magnetic metals Cr, Fe and Co too low in energy beside many of their compounds, so one that has been made can seem unstable, most of all where that element is among its competing phases.", "r²SCAN can give a metal moments that are too large, or that the real one lacks, and can choose the wrong order."], "structure": {"cell": {"a": 4.703, "b": 4.739, "c": 9.469}, "sites": [["V", "2i", 0.2574, 0, 0], ["V", "2j", 0.2487, 0, 0.5], ["V", "2r", 0, 0.5, 0.1164], ["V", "2r", 0, 0.5, 0.3692], ["V", "4v", 0.5, 0.258, 0.2444], ["Fe", "1f", 0.5, 0.5, 0], ["Ga", "1h", 0.5, 0.5, 0.5], ["Ga", "2q", 0, 0, 0.2495]], "relaxed_in": "r²SCAN", "starting_structure": "a calculated one from the Alexandria database"}, "values": {"anisotropy_constant_MJ_per_m3": 0.0075, "anisotropy_energy_meV_per_magnetic_atom": 0.0098, "easy_axis": "c", "hard_axis": "b", "direction_is_clear_of_the_k_point_error": true, "spin_magnetisation_T": 0.12, "orbital_moments_μB": {"spins along c": {"V1": -0.01, "V3": -0.008, "V4": -0.002, "V5": -0.007, "Fe": 0.035}, "spins along a": {"V1": -0.009, "V3": -0.005, "V4": -0.005, "V5": -0.008, "Fe": 0.033}}}, "ground_state": {"method": "r²SCAN", "program": "dft", "energy_above_hull_meV_per_atom": 30, "magnetic_order": "ferrimagnetic"}, "notes_on_the_results": {"notes": ["Spin–orbit coupling is added to the collinear state by second variation. In r²SCAN the spin moments within atomic spheres are V1 0.31, V2 0.04, V3 0.23, V4 0.21, V5 0.30, Fe −1.74 μB. The magnetic atoms are taken to be those of Fe.", "The easiest direction is c. Spins along a cost 0.0098 meV per magnetic atom more, and along b, the hardest, 0.0131. The barrier between the first two is K = 0.0075 MJ/m³, to within about 0.0022 from the k-points and how they are summed.", "In meV per magnetic atom, the energy along a less that along c is made of +0.0197 from spin–orbit coupling in second variation with smearing, −0.0033 from removing the smearing and −0.0066 from the dipolar fields between the atoms (without a sample's shape). Half the change in each element's spin–orbit energy is V +0.0061, Fe +0.0122, Ga +0.0011. That splits what two elements cause together equally between them, and would add up to the first part if second order were exact.", "Orbital moments are means over a site's atoms, projected on orthogonalised (Löwdin) atomic orbitals, in second variation, and positive where parallel to the atom's spin.", "The anisotropy field 2|K|/M would be 0.158 T and the hardness 0.82, but no field, magnetic hardness or energy product is given as a value where μ₀M is under 0.2 T.", "The dipolar part is summed over the spin density of the run without spin–orbit coupling. It leaves out each atom's field on itself, taking an atom to be all the points that lie nearest to it. With touching spheres as the atoms, it would be −0.0069 meV per magnetic atom, in place of −0.0066.", "In its projected form, r²SCAN sees the spin density only along the direction that is being tested, so a tilt of the spins away from that direction has no exchange field.", "The finest k-mesh has 1,728 points. The directions' energies are summed on it by tetrahedra, which have no smearing but converge more slowly with the k-mesh. The density, the spin and orbital moments and the elements' shares have a Gaussian smearing of 0.1 eV. The PAW data and the cutoff, of 561 eV, are the defaults of the DFT code."]}, "run_times": {"this_property": ["r²SCAN single point (16 atoms, 216 k-points, spin-polarised): 48 s on 8 vCPUs (Intel Xeon).", "NumPy and SciPy, dipolar sum over the spin density: 7 s on 8 vCPUs (Intel Xeon).", "r²SCAN single point with force-theorem magnetic anisotropy, continued from the converged state (16 atoms, 216 k-points, 1,728-point k-mesh for the non-self-consistent bands, spin-polarised): 6.8 min on 8 vCPUs (Intel Xeon).", "Together these used 61 vCPU-minutes."]}}